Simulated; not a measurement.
{"formula": "CaCuO2", "space_group": "P4/mmm", "property": "band gap", "method": {"name": "HSE06, without phonons or spin–orbit coupling", "program": "dft", "known_error": "In our tests on nine magnetic oxides of copper, HSE06's gap was always wider than the measured one, by 1.4 eV on average."}, "notes": ["Whether the gap is direct is judged in the zone of the magnetic cell, which is twice as large as the crystal's primitive cell and folds its bands.", "The remaining notes are on the crystal's structure and ground state.", "A non-collinear magnetic order, of which none was calculated, may be lower.", "r²SCAN can choose the wrong magnetic order, or give one to a crystal that really has none."], "caution": "The crystal's structure or ground state is in some doubt; see the notes after the results.", "structure": {"cell": {"a": 3.833, "c": 3.165}, "sites": [["Ca", "1a", 0, 0, 0], ["Cu", "1d", 0.5, 0.5, 0.5], ["O", "2e", 0, 0.5, 0.5]], "relaxed_in": "r²SCAN", "starting_structure": "a calculated one from the Materials Project"}, "values": {"band_gap_eV": 2.38, "gap_type": "indirect", "least_direct_gap_eV": 3.07, "sizes_of_the_largest_moments_within_atomic_spheres_μB": {"Cu": 0.64}}, "measured": ["Measured: band gap 1.5 eV.", "Measured: ordered moment 0.51 μB (for Cu)."], "ground_state": {"method": "r²SCAN", "program": "dft", "energy_above_hull_meV_per_atom": 8, "band_gap_eV": 0.2, "magnetic_order": "antiferromagnetic"}, "notes_on_the_results": {"notes": ["The remaining notes are on the crystal's structure and ground state.", "Learned potentials relaxed some other structures of this formula and put them higher, and DFT didn't calculate them, so one may still be lower."]}, "run_times": {"this_property": ["HSE06 single point with band energies (8 atoms, 5×5×5 k-mesh, bands at 5 k-points, spin-polarised): 2.3 min on 16 vCPUs (Intel Xeon)."]}}